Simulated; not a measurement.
{"reaction": "BCl2(NHtBu) → BCl2 + NHtBu", "what": "Loss of NHtBu from (tert-butylamino)dichloroborane as a radical, in the gas", "ligands": {"NHtBu": "tert-butylamido"}, "about": "Each species is calculated as one uncharged molecule in vacuum, in its lowest form found, whatever its form in a real solid, liquid or vapour. Molecules are chosen to fill series, and some have never been made.", "series": ["Loss of NHtBu from MCl2(NHtBu) as a radical, in the gas", "Loss of X from BCl2X as a radical, in the gas", "Loss of NHtBu from B(NHtBu)Z2 as a radical, in the gas"], "method": {"program": "The DFT code, in Gaussian basis sets, with all electrons and scalar relativity (X2C).", "structures": "Shapes, conformers and spins were searched with the learned potential OrbMol-v2. The lowest few of each spin were then relaxed in PBE0-D3(BJ), which also gave the harmonic vibrations. That used x2c-TZVPPall on C and H, and the energies' basis on other atoms.", "energies": "Single points on those structures, each with a search for lower electronic states, in x2c-TZVPPall (quadruple zeta from K on) with added diffuse functions, and with no counterpoise correction. Open shells are unrestricted, and so is a singlet where that lowers it. Each species has the spin that is lowest in ωB97M-V, which is the main method. ωB97M(2) is a double hybrid.", "CCSD(T)": "On restricted Hartree–Fock orbitals, in x2c-TZVPPall, plus MP2's change on going to x2c-QZVPPall with added diffuse functions. Hf to Hg instead have cc-pwCVTZ-PP and cc-pwCVQZ-PP, with core potentials. The valence is correlated, with any shells just under it, and the rest is frozen. It isn't extrapolated to a complete basis.", "thermal_terms": "An ideal gas at 1 bar, of rigid rotors with PBE0-D3(BJ)'s unscaled harmonic vibrations. The entropy of modes under about 100 cm⁻¹ is damped by Grimme's formula. Only one conformer counts, so entropies and free energies of floppy molecules are rough. All the methods share these terms, and the spin–orbit shift.", "charges_and_bond_orders": "Intrinsic charges and spin populations come from the DFT code's own form of intrinsic atomic orbitals, and bond orders are Wiberg–Mayer indices in similar orbitals.", "spin_orbit_coupling": "Only degenerate radicals' first-order lowering is counted, from their PBE0 orbitals, or for a free atom from the DFT code's built-in PBE atom."}, "check_against_measurements": "This reaction counts as unchecked, as the check had too few cases like it. On 36 measured main-group bond enthalpies (nearly all to H, halogens or alkyls, and none of them to Ga or In), ωB97M-V is off by a mean of 10 kJ/mol (3.1%), and passes the marks that were set beforehand.", "check_of_the_search": "Of 139 random reactions that were searched again, with 2.5 times the effort and other random starts, 0 of 263 species and 2 of 32 saddles came out over 4 kJ/mol lower. The largest fall in a barrier was 41 kJ/mol (13%). The reaction enthalpies moved by a mean of 0.1 kJ/mol (0.04%). That leaves out 1 whose repeat hadn't ended.", "products_less_reactants": {"enthalpy_at_298_K_kJ_per_mol": {"ωB97M-V": 549.5, "PBE0-D3(BJ)": 526.1, "r²SCAN-D4": 504.2, "ωB97M(2)": 549.0, "CCSD(T)": 539.5}, "agreement": "The 5 values agree on its sign. They span 45 kJ/mol, or 8% of ωB97M-V's.", "its_parts_kJ_per_mol": {"ωB97M-V electronic energy": 567.1, "spin–orbit shift": 0.0, "PBE0-D3(BJ) zero-point energy": -21.0, "heating to 298 K": 3.4}, "PBE0-D3(BJ)_entropy_at_298_K_J_per_mol_K": 198, "ωB97M-V_Gibbs_energy_at_1_bar_kJ_per_mol": {"298 K": 490, "500 K": 449, "700 K": 408}, "D3(BJ)_dispersion's_part_of_PBE0's_value_kJ_per_mol": 13.4}, "the_broken_bond_in_PBE0-D3(BJ)": {"ligand": "NHtBu", "distances_Å": {"B–N": 1.384}, "bond_order": 1.35, "relaxed_force_constant_N_per_m": 678, "ligand's_intrinsic_charge_e": 0.01, "ligand's_Bader_charge_e": -0.68, "electronic_energy_to_part_the_unrelaxed_fragments_kJ_per_mol": 569, "their_relaxation_afterwards_kJ_per_mol": {"the rest": -9, "the ligand": -18}}, "ceilings_on_the_rate": {"method": "A rough ceiling, as no path was searched: the equilibrium constant, times the rate at which the two products would rejoin if every collision of hard spheres 5 Å across did so, and at most kT/h. A barrier to rejoining, a change of spin or the need to line up makes the real rate lower, perhaps by powers of ten. It's the forward rate alone, in the high-pressure limit, so a small molecule at a reactor's pressure can be far slower, and a surface far faster. The rates aren't checked against measurements, and an error of 10 kJ/mol changes one 8-fold at 300 °C. The methods share their entropies, whose error can be tenfold too, and isn't in the spread.", "200 °C": {"log10_of_the_rate_per_s": {"ωB97M-V": -40.4, "PBE0-D3(BJ)": -37.8, "r²SCAN-D4": -35.4, "ωB97M(2)": -40.3, "CCSD(T)": -39.3}, "spread_across_methods_in_powers_of_ten": 5.0, "in_ωB97M-V": {"set_by": "the products' parting", "ΔH_kJ_per_mol": 549, "log10_of_the_prefactor_of_exp(−ΔH/RT)_per_s": 20.2}}, "300 °C": {"log10_of_the_rate_per_s": {"ωB97M-V": -29.8, "PBE0-D3(BJ)": -27.7, "r²SCAN-D4": -25.7, "ωB97M(2)": -29.8, "CCSD(T)": -28.9}, "spread_across_methods_in_powers_of_ten": 4.1, "in_ωB97M-V": {"set_by": "the products' parting", "ΔH_kJ_per_mol": 548, "log10_of_the_prefactor_of_exp(−ΔH/RT)_per_s": 20.2}}, "400 °C": {"log10_of_the_rate_per_s": {"ωB97M-V": -22.4, "PBE0-D3(BJ)": -20.5, "r²SCAN-D4": -18.9, "ωB97M(2)": -22.3, "CCSD(T)": -21.6}, "spread_across_methods_in_powers_of_ten": 3.5, "in_ωB97M-V": {"set_by": "the products' parting", "ΔH_kJ_per_mol": 548, "log10_of_the_prefactor_of_exp(−ΔH/RT)_per_s": 20.1}}}, "species": [{"species": "BCl2(NHtBu)", "name": "(tert-butylamino)dichloroborane", "formula": "C4H10BCl2N", "spin": "singlet", "starts_relaxed": {"by the learned potential": 32, "by DFT, until clearly higher": 1}, "in_PBE0-D3(BJ)": {"bonds_to_the_centre": [{"ligand": "Cl", "count": 2, "distances_Å": {"B–Cl": 1.772}, "bond_order": 1.1, "relaxed_force_constant_N_per_m": 320, "ligand's_intrinsic_charge_e": -0.13}, {"ligand": "NHtBu", "count": 1, "distances_Å": {"B–N": 1.384}, "bond_order": 1.35, "relaxed_force_constant_N_per_m": 678, "ligand's_intrinsic_charge_e": 0.01}], "angles_degrees": {"Cl–B–Cl": [117], "Cl–B–N": [118, 124]}, "centre's_charge_e": {"intrinsic": 0.23, "Bader": 2.13}, "dipole_moment_D": 3.25, "highest_filled_level_eV": -7.85, "orbital_gap_eV": 7.5, "zero_point_energy_kJ_per_mol": 384.8, "entropy_at_298_K_J_per_mol_K": 404, "strongest_harmonic_infrared_bands_[cm⁻¹,km/mol]": [[915, 154], [967, 108], [1353, 85], [1485, 107], [1526, 257]], "atoms_Å": "B 0.000 0.000 0.000; Cl -0.177 -0.558 -1.672; Cl 1.415 0.980 0.384; C -1.249 1.433 2.586; C -1.132 -0.070 2.354; C 0.039 -0.646 3.144; C -2.422 -0.751 2.794; N -0.972 -0.356 0.918; H -0.343 1.952 2.276; H -1.413 1.636 3.646; H -2.090 1.842 2.023; H 0.979 -0.182 2.849; H 0.118 -1.722 2.979; H -0.108 -0.470 4.211; H -3.278 -0.358 2.240; H -2.366 -1.830 2.635; H -2.600 -0.576 3.855; H -1.718 -0.919 0.541"}}, {"species": "BCl2", "name": "boron dichloride", "formula": "BCl2", "spin": "doublet", "⟨S²⟩_in_ωB97M-V": 0.752, "starts_relaxed": {"by the learned potential": 8, "by DFT, until clearly higher": 3}, "in_PBE0-D3(BJ)": {"bonds_to_the_centre": [{"ligand": "Cl", "count": 2, "distances_Å": {"B–Cl": 1.719}, "bond_order": 1.35, "relaxed_force_constant_N_per_m": 373, "ligand's_intrinsic_charge_e": -0.01}], "angles_degrees": {"Cl–B–Cl": [125]}, "centre's_charge_e": {"intrinsic": 0.02, "Bader": 1.42}, "centre's_intrinsic_spin_population": 0.88, "dipole_moment_D": 0.28, "highest_filled_level_eV": -6.45, "orbital_gap_eV": 4.4, "zero_point_energy_kJ_per_mol": 11.9, "entropy_at_298_K_J_per_mol_K": 270, "strongest_harmonic_infrared_bands_[cm⁻¹,km/mol]": [[282, 1], [703, 19], [1008, 388]], "atoms_Å": "B 0.000 0.000 0.000; Cl -1.614 -0.338 0.486; Cl 0.955 -0.980 -1.041"}}, {"species": "NHtBu", "name": "tert-butylaminyl radical", "formula": "C4H10N", "smiles": "CC(C)(C)[NH]", "spin": "doublet", "⟨S²⟩_in_ωB97M-V": 0.754}], "run_times": ["search over shapes, conformers and spins, with the learned potential OrbMol-v2, 3 runs (3 to 18 atoms): 9 to 169 s each on 4 vCPUs (AMD EPYC, Intel Xeon).", "PBE0-D3(BJ) relaxations and vibrations, in the DFT code (18 atoms): 133 s on 8 vCPUs (AMD EPYC).", "single points in four functionals, with PBE0's charges and bond orders, in the DFT code (18 atoms): 91 s on 8 vCPUs (AMD EPYC).", "PBE0-D3(BJ) relaxations and vibrations, in the DFT code, 2 runs (3 to 15 atoms): 48 to 58 s each on 4 vCPUs (AMD EPYC, Intel Xeon).", "single points in four functionals, with PBE0's charges and bond orders, in the DFT code, 2 runs (3 to 15 atoms): 13 to 65 s each on 4 vCPUs (AMD EPYC).", "CCSD(T) in a triple-zeta basis, and MP2 in a quadruple-zeta one, in the DFT code, 2 runs (15 to 18 atoms): 133 to 317 s each on 16 vCPUs (AMD EPYC).", "CCSD(T) in a triple-zeta basis, and MP2 in a quadruple-zeta one, in the DFT code (3 atoms): 8 s on 4 vCPUs (AMD EPYC).", "PBE0-D3(BJ) single points of the two unrelaxed fragments, in the DFT code (15 atoms): 6 s on 4 vCPUs (AMD EPYC)."]}